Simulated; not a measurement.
{"formula": "Ba10Sn5Te14S6", "space_group": "Pm", "property": "Mössbauer parameters", "of": {"nucleus": "119Sn"}, "method": {"name": "r²SCAN+rVV10", "program": "dft", "known_error": "In our tests its isomer shifts missed 27 measured ones by 0.12 mm/s on average, and its splittings were typically a quarter off, and too large for tin(II)."}, "notes": ["The parameters are for atoms at rest. Velocities are for the γ ray of 23.87 keV. The splitting has the sign of eQVzz, for the excited level's tabulated quadrupole moment Q of −132 mb (Stone, IAEA, INDC(NDS)-0833, 2021). A site's number counts its element's sites in the structure's order.", "The isomer shift is against CaSnO₃ or SnO₂, from the density at the nucleus by a straight line that is fitted to the measured shifts of 27 sites. How well it ranks similar crystals hasn't been tested.", "Spin–orbit coupling is left out, which can move the gradients at and beside Sn and Te. In our tests it moved some heavy elements' by next to nothing, and Bi's in Bi₂Se₃ by over half.", "Where the asymmetry is near 1, the signs and Vzz's axis say little.", "The remaining notes are on the crystal's structure and ground state.", "The gap in r²SCAN+rVV10 is typically 20 to 30% too narrow, by our tests.", "With spin–orbit coupling a gap in r²SCAN+rVV10 is usually too narrow, so it needn't be nearer the real one than the gap without."], "caution": "The crystal's structure or ground state is in some doubt; see the notes after the results.", "values": {"sites": {"Sn1": {"isomer_shift_mm_per_s": 1.66, "quadrupole_splitting_mm_per_s": -0.17, "Vzz_1e21_V_per_m2": 1.96, "asymmetry": 0.58, "Vzz_axis": "towards a neighbouring S"}, "Sn2": {"isomer_shift_mm_per_s": 1.66, "quadrupole_splitting_mm_per_s": -0.12, "Vzz_1e21_V_per_m2": 1.42, "asymmetry": 0.27, "Vzz_axis": "at 23° to its shortest bond (to S)"}, "Sn3": {"isomer_shift_mm_per_s": 1.54, "quadrupole_splitting_mm_per_s": 0.19, "Vzz_1e21_V_per_m2": -2.13, "asymmetry": 0.54, "Vzz_axis": "along c (towards a neighbouring S)"}, "Sn4": {"isomer_shift_mm_per_s": 1.65, "quadrupole_splitting_mm_per_s": 0.04, "Vzz_1e21_V_per_m2": -0.41, "asymmetry": 0.91, "Vzz_axis": "at 42° to its shortest bond (to S)"}, "Sn5": {"isomer_shift_mm_per_s": 1.66, "quadrupole_splitting_mm_per_s": -0.11, "Vzz_1e21_V_per_m2": 1.27, "asymmetry": 0.3, "Vzz_axis": "at 19° to its shortest bond (to S)"}, "Sn6": {"isomer_shift_mm_per_s": 1.66, "quadrupole_splitting_mm_per_s": -0.15, "Vzz_1e21_V_per_m2": 1.72, "asymmetry": 0.61, "Vzz_axis": "towards a neighbouring S"}, "Sn7": {"isomer_shift_mm_per_s": 1.65, "quadrupole_splitting_mm_per_s": -0.06, "Vzz_1e21_V_per_m2": 0.74, "asymmetry": 0.43, "Vzz_axis": "towards a neighbouring S"}, "Sn8": {"isomer_shift_mm_per_s": 1.56, "quadrupole_splitting_mm_per_s": -0.12, "Vzz_1e21_V_per_m2": 1.4, "asymmetry": 0.32, "Vzz_axis": "at 27° to its shortest bond (to S)"}, "Sn9": {"isomer_shift_mm_per_s": 1.66, "quadrupole_splitting_mm_per_s": -0.15, "Vzz_1e21_V_per_m2": 1.77, "asymmetry": 0.33, "Vzz_axis": "towards a neighbouring S"}, "Sn10": {"isomer_shift_mm_per_s": 1.66, "quadrupole_splitting_mm_per_s": -0.12, "Vzz_1e21_V_per_m2": 1.33, "asymmetry": 0.65, "Vzz_axis": "along b"}}, "mean_isomer_shift_mm_per_s": 1.64}, "structure": {"cell": {"a": 7.059, "b": 11.123, "c": 33.194, "beta": 93.69}, "sites": [["Ba", "1a", 0, 0, 0], ["Ba", "1a", 0.1697, 0, 0.603], ["Ba", "1a", 0.3491, 0, 0.195], ["Ba", "1a", 0.5535, 0, 0.7988], ["Ba", "1a", 0.7605, 0, 0.3992], ["Ba", "1b", 0.0373, 0.5, 0.8645], ["Ba", "1b", 0.2544, 0.5, 0.4703], ["Ba", "1b", 0.4471, 0.5, 0.0666], ["Ba", "1b", 0.661, 0.5, 0.6724], ["Ba", "1b", 0.8505, 0.5, 0.2683], ["Ba", "2c", 0.0941, 0.2603, 0.7372], ["Ba", "2c", 0.31, 0.2489, 0.3322], ["Ba", "2c", 0.5109, 0.2403, 0.9367], ["Ba", "2c", 0.7147, 0.2499, 0.5342], ["Ba", "2c", 0.9006, 0.2497, 0.1313], ["Sn", "1a", 0.1278, 0, 0.8779], ["Sn", "1a", 0.3305, 0, 0.4783], ["Sn", "1a", 0.5215, 0, 0.0692], ["Sn", "1a", 0.7291, 0, 0.6791], ["Sn", "1a", 0.925, 0, 0.2761], ["Sn", "1b", 0.1027, 0.5, 0.5895], ["Sn", "1b", 0.2901, 0.5, 0.185], ["Sn", "1b", 0.5193, 0.5, 0.7874], ["Sn", "1b", 0.6975, 0.5, 0.387], ["Sn", "1b", 0.8986, 0.5, 0.9853], ["Te", "1a", 0.0468, 0, 0.7961], ["Te", "1a", 0.25, 0, 0.396], ["Te", "1a", 0.6586, 0, 0.5967], ["Te", "1a", 0.8389, 0, 0.194], ["Te", "1b", 0.0727, 0.5, 0.3698], ["Te", "1b", 0.2715, 0.5, 0.9664], ["Te", "1b", 0.4773, 0.5, 0.5722], ["Te", "1b", 0.6651, 0.5, 0.1682], ["Te", "2c", 0.0049, 0.2008, 0.916], ["Te", "2c", 0.1848, 0.2994, 0.2257], ["Te", "2c", 0.2065, 0.1993, 0.5171], ["Te", "2c", 0.4024, 0.3031, 0.8289], ["Te", "2c", 0.3869, 0.197, 0.1083], ["Te", "2c", 0.5887, 0.3003, 0.4278], ["Te", "2c", 0.5906, 0.2002, 0.7155], ["Te", "2c", 0.7944, 0.3001, 0.027], ["Te", "2c", 0.8021, 0.1998, 0.3148], ["Te", "2c", 0.9922, 0.3, 0.63], ["S", "1a", 0.0704, 0, 0.6923], ["S", "1a", 0.2693, 0, 0.2856], ["S", "1a", 0.4612, 0, 0.9966], ["S", "1a", 0.472, 0, 0.8882], ["S", "1a", 0.6745, 0, 0.4887], ["S", "1a", 0.8609, 0, 0.0852], ["S", "1b", 0.1076, 0.5, 0.1206], ["S", "1b", 0.321, 0.5, 0.7247], ["S", "1b", 0.5136, 0.5, 0.3224], ["S", "1b", 0.7079, 0.5, 0.9221], ["S", "1b", 0.8516, 0.5, 0.7705], ["S", "1b", 0.9193, 0.5, 0.5249]], "relaxed_in": "r²SCAN+rVV10", "starting_structure": "a calculated one from the Open Quantum Materials Database"}, "ground_state": {"method": "r²SCAN+rVV10", "program": "dft", "energy_above_hull_meV_per_atom": 2, "magnetic_order": "none"}, "notes_on_the_results": {"notes": ["By Löwdin's projections, Sn1's valence shell holds 1.29 s and 2.22 p electrons, of which the p orbital along the axis of Vzz holds 0.69 electrons, and the two across it 0.77 each on average; Sn3's valence shell holds 1.25 s and 2.14 p electrons, of which the p orbital along the axis of Vzz holds 0.70 electrons, and the two across it 0.72 each on average; Sn9's valence shell holds 1.29 s and 2.21 p electrons, of which the p orbital along the axis of Vzz holds 0.69 electrons, and the two across it 0.76 each on average. These counts move charge from anions to cations, so they compare only between sites with like neighbours, and to about 0.03 electron. In our tests an imbalance of under 0.2 electron followed the gradient poorly. In a few test crystals an s electron was worth about +3.6 mm/s of shift, and a p electron −0.4.", "The remaining notes are on the crystal's structure and ground state.", "The ground state's band edges weren't searched for again with spin–orbit coupling, so its gap with that may be too wide."]}, "run_times": {"this_property": ["r²SCAN+rVV10 single point with electric field gradients (70 atoms, 18 k-points): 4.9 min on 16 vCPUs (Intel Xeon).", "r²SCAN+rVV10 single point (70 atoms, 18 k-points): 11 min on 16 vCPUs (Intel Xeon).", "Together these used 4.2 vCPU-hours."]}}